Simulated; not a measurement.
{"formula": "SrCoZn3", "space_group": "Pm-3m", "property": "orbital make-up of the electronic states", "method": {"name": "r²SCAN, with Löwdin's projections of the states", "program": "our DFT code", "known_error": "In our tests on 61 crystals, our DFT code and VASP agreed within 0.05 eV on a centre and 1 point on a share nine times in ten, but another choice of orbitals often changes a share by 10 to 60% of itself, and typically moves a centre by 0.1 eV, or by 0.3 for an early metal's d and 0.7 for a metal's p."}, "notes": ["Our DFT code projects the states on free atoms' orbitals, made orthogonal by Löwdin's method, and our own script averages over energy, so counts and shares are approximate.", "A shell's centre is the mean energy of the middle 80% of its filled states, over all its element's atoms, and its marks are the means around their 10% and 90% points. Its count includes its share of the bonds, so a formally empty shell has one too.", "In our tests against measurement (in arXiv:1505.05245 and arXiv:2007.11150), r²SCAN put the d states of Zn and Cd 1.6 to 3.2 eV too high.", "Energies are from the Fermi level, and states are counted down to −12 eV, or −17 for Zn 3d. A shell may have gaps between its marks, so its centre is a mean and needn't be a level. Weight in a distant band can pull a mark far out, and the centre too.", "Densities of states are of both spins, and are converged to about 5%, except beside narrow peaks and in dips. Those at the Fermi level are averaged over about 0.1 eV, so beside a steep edge they take in its tail.", "The empty d shell of Sr is projected on for the shares, and not for the counts.", "The d shell of Sr is wide enough to take in part of the neighbours' states, so its weight at the Fermi level can be too high.", "The remaining notes are on the crystal's structure and ground state.", "r²SCAN puts the magnetic metals Cr, Fe and Co too low in energy beside many of their compounds, so one that has been made can seem unstable, most of all where that element is among its competing phases."], "caution": "Some of these results are doubtful; see the notes after them.", "structure": {"cell": {"a": 4.634}, "sites": [["Sr", "1a", 0, 0, 0], ["Co", "1b", 0.5, 0.5, 0.5], ["Zn", "3c", 0, 0.5, 0.5]], "relaxed_in": "r²SCAN", "starting_structure": "a calculated one from the Alexandria database"}, "values": {"filled_shells": {"Co 3d": {"electrons_per_atom": 8.3, "centre_eV": -1.59, "lower_mark_eV": -2.8, "upper_mark_eV": -0.6}, "Zn 3d": {"electrons_per_atom": 10.0, "centre_eV": -6.93, "lower_mark_eV": -7.2, "upper_mark_eV": -6.7}}, "states_at_the_fermi_level_per_eV_per_atom": 0.48, "mean_states_per_eV_per_atom_in_ranges_from_the_fermi_level": {"−1.5 to 0 eV": 0.85, "−0.3 to 0 eV": 0.52, "0 to 0.3 eV": 0.33, "0 to 1.5 eV": 0.43}, "shares_at_the_fermi_level_percent": {"Sr 4d": 28, "Co 3d": 27, "Zn 3d": 2, "the rest": 44}, "states_at_the_fermi_level_per_eV_per_atom_of_its_element": {"Sr 4d": 0.68, "Co 3d": 0.64, "Zn 3d": 0.012}}, "ground_state": {"method": "r²SCAN", "program": "our DFT code", "energy_above_hull_meV_per_atom": 126, "magnetic_order": "antiferromagnetic"}, "notes_on_the_results": {"notes": ["Within 1.5 eV of the Fermi level the density of states, per eV and atom and averaged over about 0.1 eV, is highest (1.43) at −0.80 eV. It stays above half of that from −1.08 to −0.53 eV. Within 1.5 eV of the Fermi level it is lowest (0.15) at +0.50 eV.", "The rest of the states lies in shells that aren't named, such as most elements' outer s, or in no orbital, as between the atoms. At the Fermi level it is so large that the named shells are a poor description. Most metals' empty p shells aren't projected on, so their neighbours' counts and shares take in part of that weight.", "The remaining notes are on the crystal's structure and ground state.", "Only some starts reach its moments, and DFT often gives such a metal moments that the real one lacks, so this one's may not be real."]}, "run_times": {"this_property": ["Our DFT code, r²SCAN single point with density of states, 2 runs (10 atoms, 7×7×7 k-mesh, 12×12×12 k-mesh for the density of states, spin-polarised): 16 to 17 s each on 16 vCPUs (AMD EPYC).", "Of these, the runs added for the analysis of the shells (methods run: r²SCAN) used 4.5 vCPU-minutes.", "Of these, the runs added for the analysis of the Fermi level (methods run: r²SCAN) used 4.3 vCPU-minutes.", "A calculation may also rest on runs that weren't added for it."]}}